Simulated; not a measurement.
{"step": "MoO(OH)Br2* → MoOBr2* + OH*", "face": "Mo₅Si₃(110)", "about": "Part of a network of reactions for the thermal atomic layer deposition of Mo5Si3 on itself. The slab was cut from the crystal at rev-vdW-DF2's lattice (a = 9.661, c = 4.905 Å), and is 6.8 Å thick, with its lowest 39% of atoms held and Si outermost. In rev-vdW-DF2 it had the lowest surface energy of 18 endings of 3 low-index faces that aren't polar, each in its smallest cell, at chemical potentials midway between those of the film's equilibria with its two neighbouring solids. In rev-vdW-DF2's tests of this slab with Cl, CO and an adatom, a finer k-mesh than the energies' moved an energy of adsorption by up to 0.01 eV (0.7%), a wider cell (where the site was the same) by 0.010 eV (0.5%), and more held layers by 0.11 eV (5.8%), where the percentages are of those energies' mean size.", "method": "Plane-wave PAW DFT in our DFT code. rev-vdW-DF2 made the structures and vibrations, from starts that learned potentials proposed, and r²SCAN+rVV10, optB88-vdW and RPBE are single points on those structures. optB88-vdW is close kin to rev-vdW-DF2, so their agreement shows little, and RPBE has no dispersion, so it binds large fragments too weakly. A star marks what is adsorbed. Each fragment is alone in its cell on a clean face, where a film that grows is crowded and rough. Energies are electronic, with no zero-point energy unless they say so. The slab is Mo30Si24, with its lowest 21 atoms held, in a cell of 1.01 nm² by 22.5 Å, with a dipole correction. Its k-mesh is 2×2 shifted for structures and 3×3 for energies, which are extrapolated from a Gaussian smearing of 0.2 eV. Each energy had a search for lower electronic states. rev-vdW-DF2's also tested for a magnet, and the other methods have spin only where it found one. Wavenumbers are with the slab held still, so by the reduced mass the stretch of a bond to one of its atoms is too low, by up to about half where that atom is much the lighter. Reactants and products are each at their lowest found, and apart, from runs that aren't among those timed here. Atoms count as bonded within 1.22 times the sum of their covalent radii plus 0.1 Å, and hollows of different stacking aren't told apart.", "search": "The learned potential PET-MAD began 18 scans and 40 guesses with the bonds half made, and refined the lowest, which it also tried at 24 other places. Another learned potential climbed from 32 copies of the lowest tops. DFT tried 2 of the lowest paths, and a lower one may exist. Moves between sites and conformers are taken to be faster than the step. One calculator jumped between all these structures, which is the likely cause of any warning on its trajectory's energy.", "known_errors": ["Against 15 barriers of small molecules on Ru, Rh, Ir and NiAl, derived from measurements (three are those of functionals that match molecular beams, one of them RPBE), the mean absolute error was 0.41 eV (46% of the mean size) in rev-vdW-DF2, 0.50 (55%) in r²SCAN+rVV10, 0.35 (39%) in optB88-vdW and 0.16 (18%) in RPBE. On average rev-vdW-DF2 put the 7 from the gas 0.56 eV (77%) too low, the 5 splittings on the surface 0.29 eV (31%) too low and the 3 recombinations 0.28 eV (22%) too high. In rev-vdW-DF2, 29 differences between them of over 0.2 eV (0.87 on average) were 58% off, and 86% had the right sign. So rev-vdW-DF2 missed our pass mark (0.2 eV and 25%, with differences under 50% off and 85% right in sign). RPBE met it. Trends between faces are barely tested. No measured case had a halogen, a precursor or a large ligand, or was on Mo or a silicide.", "In all 26 whole reactions that were checked against tabulated enthalpies (of metal halides, carbonyls and RuO₄), all four methods put the way from the gaseous precursor to the film too far uphill, by a mean 1.6 to 1.9 eV a molecule (47% to 57% of the mean size). Their spread doesn't show this error, and how it's shared among the steps is unknown.", "A random 162 steps were searched again on PET-MAD alone, about three times as hard and from another seed. In rev-vdW-DF2 its top was over 0.1 eV lower (about 14% of a typical barrier) in 24, and that much higher in 11. Only 10 of the lower ones were converged saddles that lead to the products, and those were at most 0.5 eV lower.", "As a test of the program alone, VASP made r²SCAN+rVV10 single points on the same structures for 1099 steps of smaller fragments without spin. Its barriers differed from our DFT code's by a mean 0.004 eV (0.6% of their mean size), and by at most 0.03."], "outcome": "The top is a saddle that was converged on DFT's forces, with a negative curvature along its mode. DFT relaxations from its two sides gave the structures before and after it. Those could stop at 0.05 eV/Å, so either may be a shelf and no true minimum.", "top_above_the_reactants_eV": {"rev-vdW-DF2": 0.36, "r²SCAN+rVV10": 0.4, "optB88-vdW": 0.32, "RPBE": 0.22, "range": "0.18 eV, 55% of their mean size (0.08 eV without RPBE)"}, "reaction_energy_eV": {"rev-vdW-DF2": -0.23, "r²SCAN+rVV10": -0.24, "optB88-vdW": -0.2, "RPBE": -0.09, "range": "0.15 eV, 79% of their mean size (0.04 eV without RPBE)", "signs": "agree"}, "rates": {"about": "By transition-state theory, at kT/h over the highest in free energy of the top and the two sides, with no tunnelling, diffusion or count of equivalent paths. Where two fragments meet, a constant is per site, and is to be multiplied by both coverages. The adsorbate's atoms vibrate harmonically on a rigid slab, with imaginary modes and those under 50 cm⁻¹ raised to that, which understates the entropy of what is loosely bound.", "°C": [200, 300, 400], "forward": {"rev-vdW-DF2_zero_point_change_to_the_top_eV": -0.05, "rev-vdW-DF2_prefactor_over_the_top_at_300_°C_per_s": "4.6e+13", "log10_rate_constant_per_s": {"rev-vdW-DF2": [10.3, 11.0, 11.4], "r²SCAN+rVV10": [9.9, 10.6, 11.1], "optB88-vdW": [10.7, 11.3, 11.7], "RPBE": [11.8, 12.2, 12.5], "range": [1.9, 1.6, 1.4], "range_without_RPBE": [0.8, 0.7, 0.6]}}, "backward": {"rev-vdW-DF2_zero_point_change_to_the_top_eV": -0.06, "rev-vdW-DF2_prefactor_over_the_top_at_300_°C_per_s": "1.3e+14", "log10_rate_constant_per_s": {"rev-vdW-DF2": [8.4, 9.5, 10.2], "r²SCAN+rVV10": [7.9, 9.0, 9.8], "optB88-vdW": [9.1, 10.0, 10.7], "RPBE": [11.4, 11.9, 12.3], "range": [3.5, 2.9, 2.5], "range_without_RPBE": [1.2, 1.0, 0.9]}}}, "in_rev-vdW-DF2": {"apart": {"MoO(OH)Br2*": "Mo to 3 Mo and 3 Si; Br to 2 Mo; O to 1 Si; O to 2 Mo", "MoOBr2*": "Mo to 3 Mo and 3 Si; Br to 2 Mo (×2); O to 1 Si", "OH*": "O to 2 Mo"}, "along_the_path": {"before": {"eV_against_the_top_on_the_structures_mesh": -0.34, "parting_Mo1–O4_Å": 2.29, "bonded": "Mo to 3 Mo and 3 Si; Br to 2 Mo; O to 1 Si; O to 2 Mo"}, "top": {"eV_against_the_top_on_the_structures_mesh": 0.0, "parting_Mo1–O4_Å": 3.34, "bonded": "Mo to 3 Mo and 3 Si; Br to 2 Mo; O to 1 Si; O to 2 Mo"}, "after": {"eV_against_the_top_on_the_structures_mesh": -0.06, "parting_Mo1–O4_Å": 3.53, "bonded": "Mo to 3 Mo and 3 Si; Br to 2 Mo; O to 1 Si; O to 2 Mo"}}, "at_the_top": {"bonds_to_the_slab_Å": {"Mo1–Si(s)": [2.4, 2.5, 2.67], "Mo1–Mo(s)": [2.88, 3.04, 3.06], "Br2–Mo(s)": [2.62, 2.7], "O4–Si(s)": [1.69], "O6–Mo(s)": [1.98, 2.08]}, "own_bonds_Å": {"Mo1–Br2": 2.86, "Mo1–Br3": 2.48, "O4–H5": 0.97, "Mo1–O6": 2.13}, "bader_charge_e": -1.92, "bader_charges_e": {"Mo1": 0.79, "Br2": -0.43, "Br3": -0.47, "O4": -1.38, "H5": 0.58, "O6": -1.02}, "work_function_eV": {"clean": 4.92, "with_it": 5.28}, "d_band_centre_of_the_bonded_atoms_when_clean_eV": -0.34, "largest_move_of_a_slab_atom_Å": 0.32, "wavenumbers_cm-1": "208i 41 43 68 86 97 116 136 164 169 188 254 270 383 508 609 801 3649", "structure_Å": "Mo1 0.00 0.00 0.79; Br2 -0.86 2.66 1.40; Br3 0.23 -0.39 3.23; O4 -3.10 -0.76 1.78; H5 -2.55 -1.25 2.42; O6 2.09 -0.29 0.50; Mo(s) -0.85 -0.70 -2.04; Si(s) 0.68 1.27 -1.13; Mo(s) -1.95 1.74 -0.80; Mo(s) 1.67 -1.62 -0.91; Si(s) -2.52 -0.68 0.20; Si(s) -0.71 -2.28 0.07; Mo(s) -0.11 3.81 -0.93; Mo(s) 3.46 0.41 -0.89"}}, "run_times": ["a search for a fragment's poses with the learned potential PET-MAD (60 atoms): 916 s on 16 vCPUs (Intel Xeon).", "a search for a step's saddles with the learned potential PET-MAD (60 atoms): 697 s on 16 vCPUs (AMD EPYC).", "rev-vdW-DF2 search for a saddle and its ends in our DFT code, with the learned potential PET-MAD choosing the steps (60 atoms): 393 s on 16 vCPUs (AMD EPYC).", "rev-vdW-DF2 relaxation of a slab in our DFT code (54 atoms): 20 s on 16 vCPUs (AMD EPYC).", "rev-vdW-DF2 single point on a slab in our DFT code, with a search for lower electronic states, 3 runs (54 to 60 atoms): 14 to 367 s each on 16 vCPUs (AMD EPYC, Intel Xeon).", "r²SCAN+rVV10 single point on a slab in our DFT code, with a search for lower electronic states, 2 runs (54 to 60 atoms): 89 to 105 s each on 16 vCPUs (AMD EPYC, Intel Xeon).", "optB88-vdW single point on a slab in our DFT code, with a search for lower electronic states, 2 runs (54 to 60 atoms): 19 to 71 s each on 16 vCPUs (AMD EPYC, Intel Xeon).", "RPBE single point on a slab in our DFT code, with a search for lower electronic states, 2 runs (54 to 60 atoms): 16 to 29 s each on 16 vCPUs (AMD EPYC).", "searches for saddles and their ends with a learned potential, and not DFT (60 atoms): 34 s on one shared H100.", "rev-vdW-DF2 force constants of an adsorbate by finite differences in our DFT code (60 atoms): 280 s on 16 vCPUs (AMD EPYC)."]}